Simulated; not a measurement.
{"formula": "Ba4Bi3F17", "space_group": "P1", "property": "band gap under pressure", "method": {"name": "r²SCAN, from cells of slightly less and more volume with the shape and atoms relaxed, at 0 K", "program": "dft", "known_error": "In our tests of r²SCAN on nine mostly stiff crystals without moments, the gap's dE/d ln V was on average 1.0 eV from the measured one and its dE/dP 7 meV per GPa, though a soft crystal's error per GPa can be many times that."}, "notes": ["The slopes leave out spin–orbit coupling, which can change them.", "The remaining notes are on the crystal's structure and ground state.", "Without spin–orbit coupling, the gap in r²SCAN of a compound of Pb, Bi or Po can be far wider than the real one, as it is in PbTe and Bi₂Te₃.", "With spin–orbit coupling a gap in r²SCAN is usually too narrow, so it needn't be nearer the real one than the gap without."], "caution": "Some of these results are doubtful; see the notes after them.", "values": {"gap_slope_with_pressure_meV_per_GPa": -14.1, "gap_slope_with_log_volume_eV": 0.99, "least_direct_gap_slope_with_log_volume_eV": 1.0, "hydrostatic_bulk_modulus_GPa": 70.4}, "structure": {"cell": {"a": 9.43, "b": 9.477, "c": 9.53, "alpha": 72.69, "beta": 72.76, "gamma": 72.93}, "sites": [["Ba", "1a", 0, 0, 0], ["Ba", "1a", 0.0394, 0.6259, 0.791], ["Ba", "1a", 0.1968, 0.9508, 0.3683], ["Ba", "1a", 0.2467, 0.5773, 0.1722], ["Ba", "1a", 0.3677, 0.2018, 0.9396], ["Ba", "1a", 0.4191, 0.8372, 0.7455], ["Ba", "1a", 0.5709, 0.1577, 0.3276], ["Ba", "1a", 0.6165, 0.7824, 0.1115], ["Bi", "1a", 0.1219, 0.2722, 0.5979], ["Bi", "1a", 0.4618, 0.5055, 0.5209], ["Bi", "1a", 0.6911, 0.425, 0.8978], ["Bi", "1a", 0.7808, 0.0663, 0.671], ["Bi", "1a", 0.8422, 0.7349, 0.4421], ["Bi", "1a", 0.9254, 0.3511, 0.2187], ["F", "1a", 0.0396, 0.0467, 0.6725], ["F", "1a", 0.0479, 0.8139, 0.2694], ["F", "1a", 0.0506, 0.5437, 0.5105], ["F", "1a", 0.0977, 0.1521, 0.1317], ["F", "1a", 0.1226, 0.2832, 0.3431], ["F", "1a", 0.1315, 0.4352, 0.0371], ["F", "1a", 0.171, 0.7472, 0.9208], ["F", "1a", 0.2314, 0.1038, 0.7955], ["F", "1a", 0.2624, 0.4039, 0.7012], ["F", "1a", 0.288, 0.7154, 0.6022], ["F", "1a", 0.3127, 0.8894, 0.0546], ["F", "1a", 0.3294, 0.0623, 0.5109], ["F", "1a", 0.3506, 0.3845, 0.413], ["F", "1a", 0.3827, 0.6791, 0.3189], ["F", "1a", 0.4477, 0.0321, 0.1936], ["F", "1a", 0.4831, 0.346, 0.0776], ["F", "1a", 0.5055, 0.4837, 0.7663], ["F", "1a", 0.5211, 0.6265, 0.9786], ["F", "1a", 0.5655, 0.2349, 0.6089], ["F", "1a", 0.573, 0.9713, 0.8394], ["F", "1a", 0.6019, 0.6942, 0.4552], ["F", "1a", 0.6511, 0.4371, 0.3142], ["F", "1a", 0.6645, 0.9348, 0.5453], ["F", "1a", 0.7065, 0.174, 0.8752], ["F", "1a", 0.7568, 0.6334, 0.7144], ["F", "1a", 0.7626, 0.9102, 0.233], ["F", "1a", 0.7983, 0.244, 0.1051], ["F", "1a", 0.8152, 0.535, 0.0157], ["F", "1a", 0.8529, 0.8692, 0.8865], ["F", "1a", 0.8638, 0.3084, 0.5902], ["F", "1a", 0.8667, 0.1338, 0.3947], ["F", "1a", 0.914, 0.5937, 0.2555], ["F", "1a", 0.9549, 0.8435, 0.5646], ["F", "1a", 0.9722, 0.3331, 0.8182]], "relaxed_in": "r²SCAN", "starting_structure": "a calculated one from the Materials Project"}, "ground_state": {"method": "r²SCAN", "program": "dft", "energy_above_hull_meV_per_atom": 0, "band_gap_eV": 5.55, "band_gap_with_spin_orbit_eV": 4.57, "magnetic_order": "none"}, "notes_on_the_results": {"notes": ["With 2% less and more volume (steps of 0.02 in ln V), and the shape and atoms relaxed, the pressure changes by +1.48 and −1.33 GPa, which is a bulk modulus of 70.4 GPa. Each 1% of volume changes a by 0.30%, b by 0.33% and c by 0.34%, and the angles too.", "The r²SCAN gap changes by −21 meV when squeezed and by +19 meV when stretched, so dE/d ln V is 0.99 eV and dE/dP is −14.1 meV per GPa.", "The gap stays direct, so the least direct gap has nearly the same slope.", "A slope of under 1 eV in the volume is within the method's error, so even its sign is unsure.", "The remaining notes are on the crystal's structure and ground state.", "The ground state's band edges weren't searched for again with spin–orbit coupling, so its gap with that may be too wide."]}, "run_times": {"this_property": ["r²SCAN relaxation in a fixed cell, 9 runs (48 atoms, 60 k-points): from 2.2 min (3 steps) to 5.1 min (6 steps) on 16 vCPUs, summing to 35 min.", "r²SCAN single point with band energies, 3 runs (48 atoms, 12 k-points, bands at 72 k-points): 71 to 82 s each on 16 vCPUs (Intel Xeon), summing to 3.9 min.", "Together these used 10 vCPU-hours."]}}